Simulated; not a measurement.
{"formula": "MnO2", "space_group": "R-3m", "property": "relaxed structure and formation energy", "method": {"name": "r²SCAN+U+rVV10 (U = 1.7 eV on Mn)", "program": "dft", "known_error": "On oxides and halides with a U in our tests, it missed measured formation enthalpies by 0.03 eV per atom and volumes by 2% on average. Its competing phases and elements may have used any of our builds. Put on one zero, their energies agreed within 0.13 meV per atom in nine of ten, but about one magnetic run in fifty ended in another state."}, "notes": ["The hull is built from a list of measured and predicted phases of these elements, in the same method. Most of those were relaxed by a learned potential and then loosely by DFT, which in a few left the potential's cell as it was.", "The energies of the metals with a U, and of O₂, F₂ and Cl₂, each have a shift that is fitted to measured formation enthalpies.", "A label such as O1 counts that element's sites, in the structure's order.", "The formation energy is relative to Mn's fitted energy and O₂'s fitted energy.", "In our tests on oxides, the gap in r²SCAN with a U missed measured ones by 0.5 eV on average, and was about as often too wide as too narrow.", "r²SCAN+U+rVV10 can choose the wrong magnetic order, or give one to a crystal that really has none."], "caution": "Some of these results are doubtful; see the notes after them.", "values": {"formation_energy_eV_per_atom": -1.776, "energy_above_hull_meV_per_atom": 73, "band_gap_eV": 2.12, "gap_is_direct": false, "least_direct_gap_eV": 2.31, "density_g_per_cm3": 4.6, "volume_Å3_per_atom": 10.46, "magnetic_order": "ferromagnetic", "kind_of_order_is_decided_in_this_method": false, "net_moment_μB_per_formula_unit": 3.0, "dimensions_of_bonding": 2, "is_polar": false, "nearest_neighbours_Å": {"Mn–O": 1.9}, "neighbours": {"Mn": "6 O (3 at 1.90 and 3 at 1.91 Å) [MnO₆ octahedron, angles 83 to 97°]", "O1": "3 Mn at 1.90 Å", "O2": "3 Mn at 1.91 Å"}, "shortest_distances_of_other_pairs_Å": {"Mn–Mn": 2.86}, "lowest_mixture_of_other_formulas": [{"formula": "Mn7O13", "space_group": "P-1", "share_of_atoms": 0.952, "formation_energy_eV_per_atom": -1.862, "structure_is_by_analogy": true}, {"formula": "O2", "share_of_atoms": 0.048}], "energy_above_that_mixture_meV_per_atom": -3}, "measured": ["Measured on MnO2 (P42/mnm): band gap 0.26 eV (powder).", "Measured on MnO2 (β, P42/mnm): band gap 0.26 eV.", "Measured on MnO2 (pyrolusite, P42/mnm): band gap 0.25 eV.", "Measured on MnO2 (phase not stated): density 4.83 g/cm³ (293 K).", "Measured on MnO2 (β, P42/mnm): density 5.03 g/cm³.", "Measured on MnO2 (phase not stated): density 5.118 g/cm³ (298 K).", "Measured on MnO2 (P42/mnm): formation enthalpy -520 kJ/mol (298 K, Kubaschewski thermochemical tables).", "Measured on MnO2 (β, P42/mnm): formation enthalpy -520 kJ/mol, or -1.796 eV/atom (298.15 K).", "Measured on MnO2 (phase not stated): formation enthalpy -520.1 kJ/mol (298 K, nonstoichiometric compound).", "Measured on MnO2 (P42/mnm): volume 9.26 Å³/atom (diffraction).", "Measured on MnO2 (P42/mnm): volume 9.30 Å³/atom (diffraction)."], "structure": {"cell": {"a": 2.863, "c": 26.515}, "sites": [["Mn", "6c", 0, 0, 0.0835], ["O", "6c", 0, 0, 0.2142], ["O", "6c", 0, 0, 0.3811]], "relaxed_in": "r²SCAN+U+rVV10 (U = 1.7 eV on Mn)", "before_relaxation": {"source": "a calculated one from the Open Quantum Materials Database", "space_group": "P-1", "cell": {"a": 2.885, "b": 2.886, "c": 9.194, "alpha": 84.02, "beta": 87.38, "gamma": 60.02}, "sites": [["Mn", "2i", 0.002, 0.0762, 0.2507], ["O", "2i", 0.3337, 0.2223, 0.8549], ["O", "2i", 0.3392, 0.3728, 0.3561]]}}, "notes_on_the_results": {"notes": ["DFT reaches this structure both by itself and after a learned potential has taken the relaxation's first steps. No distortion of lower symmetry was looked for, except any that an order of spins or orbitals brings, so the crystal may be unstable against one.", "The crystal's relaxation began in space group P-1 with 6 atoms in the primitive cell, and ended within 0.03 Å of the higher symmetry of space group R-3m.", "Through its 6 O, Mn shares edges with 6 Mn.", "The strongest bonds, judged by their lengths, form layers, and the shortest contact between those is O–O at 3.02 Å.", "The crystal lies 73 meV per atom above another structure of this formula, a measured one (COD 1514234) in space group P4_2/mnm. That structure has a formation energy of −1.849 eV per atom and 9.2 Å³ per atom, and is listed with 6 atoms in its primitive cell. On its own mesh of k-points, that structure's gap is 0.7 eV in r²SCAN+U+rVV10 (a full calculation may find another magnetic order, and a gap that differs by about 1 eV).", "The magnetic order is undecided, since the lowest states are too close to rank with confidence.", "The gap depends on the order: in r²SCAN+U+rVV10 and on the same k-points, another state, with opposed spins and no net moment, has a gap that is 0.14 eV wider.", "Occupations of the d shells' natural orbitals, out of 1 for each spin, with U = 1.7 eV on Mn: Mn, majority 0.99 × 3, 0.51 × 2 and minority 0.32 × 2, 0.11 × 2, 0.10.", "The band gap is indirect, from a point near k = (0, 0.14, 0.86) to a point near k = (0, 0.3, 1.1). Both edges of the gap belong to the majority spin. The least direct gap within one spin lies at a point near k = (0, 0.27, 1.39). Here k is in the reciprocal axes of the conventional cell."]}, "run_times": {"relaxation_and_ground_state": ["The learned potential PET-OMat, first guess at the structure, which DFT may not use (6 atoms): 10 s on 4 vCPUs (Intel Xeon).", "r²SCAN+U+rVV10 single point, 14 runs: from 5 s (6 atoms, 112 k-points, spin-polarised, light settings) to 13 s (6 atoms, 128 k-points, spin-polarised) on 4 vCPUs, summing to 97 s.", "r²SCAN+U+rVV10 single point, 7 runs (spin-polarised, light settings): from 4 s (6 atoms, 300 k-points) to 11 s (24 atoms, 32 k-points) on 16 vCPUs, summing to 42 s.", "r²SCAN+U+rVV10 relaxation, 10 runs (spin-polarised): from 4 s (6 atoms, 160 k-points, 2 steps) to 26 s (6 atoms, 728 k-points, 2 steps) on 16 vCPUs, summing to 1.7 min.", "r²SCAN+U+rVV10 single point with band energies, 2 runs (6 atoms, 728 k-points, spin-polarised): 8 s (bands at 93 k-points) and 26 s (bands at 427 k-points) on 16 vCPUs.", "Together these used 54 vCPU-minutes."]}}